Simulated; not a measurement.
{"formula": "PrAuAl", "space_group": "Pnma", "property": "Bader charges", "method": {"name": "r²SCAN, with Bader's analysis of the density", "program": "our DFT code", "known_error": "In our tests on ten compounds of lanthanides with 4f in the core, our DFT code's charge on the lanthanide was 0.03 to 0.08 e higher than VASP's, and no other element's differed by more."}, "notes": ["A Bader charge is not an oxidation state: in a salt it's usually smaller, and in an alloy it also counts how the atoms share the space.", "Our own script averages the atoms' charges, and gives any maximum of the density on a bond between two like atoms of a non-metal or metalloid to those atoms.", "Electrons between the atoms, as in an electride, count as an atom's unless the density has a maximum there.", "The values leave out spin–orbit coupling.", "The remaining notes are on the crystal's structure and ground state.", "Pr is calculated as trivalent, with its 4f electrons held in the core, so their moment and levels are left out. Its PAW file is pslibrary's, regenerated with an added f projector that was set by agreement with VASP.", "The ground state's values with spin–orbit coupling are our DFT code's without it, plus the changes that VASP finds in r²SCAN, since our DFT code can't add it with our PAW files that hold 4f electrons in the core."], "caution": "The crystal's structure or ground state is in some doubt; see the notes after the results.", "structure": {"cell": {"a": 7.578, "b": 4.594, "c": 7.784}, "sites": [["Pr", "4c", 0.0106, 0.25, 0.1938], ["Au", "4c", 0.3012, 0.25, 0.9087], ["Al", "4c", 0.1728, 0.25, 0.5818]], "relaxed_in": "r²SCAN", "starting_structure": "a calculated one from the Materials Project"}, "values": {"mean_charges_e": {"Pr": 1.49, "Au": -2.45, "Al": 0.96}, "mean_basin_volumes_Å3": {"Pr": 21.3, "Au": 33.0, "Al": 13.4}}, "ground_state": {"method": "r²SCAN", "program": "our DFT code", "energy_above_hull_meV_per_atom": 0, "magnetic_order_without_4f_moments": "none"}, "notes_on_the_results": {"notes": ["The remaining notes are on the crystal's structure and ground state.", "Learned potentials relaxed some other structures of this formula and put them higher, and DFT didn't calculate them, so one may still be lower."]}, "run_times": {"this_property": ["Our DFT code, r²SCAN single point with Bader charges (12 atoms, 320 k-points): 57 s on 4 vCPUs (AMD EPYC)."]}}